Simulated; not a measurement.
{"formula": "BaIn4Te7", "space_group": "Pmn2_1", "property": "electric field gradients and quadrupole couplings", "method": {"name": "r²SCAN+rVV10", "program": "dft", "known_error": "In our tests on 74 crystals, 83 quadrupole couplings of various elements lay typically 10% from the measured ones, and within 25% four times in five, though small ones can be far off."}, "notes": ["The gradients are for atoms at rest. Vzz is the tensor's principal value of largest size. A coupling is the size of eQVzz/h, for the isotope's tabulated quadrupole moment Q (Stone, IAEA, INDC(NDS)-0833, 2021). A site's number counts its element's sites in the structure's order.", "Spin–orbit coupling is left out, which can move the gradients at and beside In and Te. In our tests it moved some heavy elements' by next to nothing, and Bi's in Bi₂Se₃ by over half.", "The remaining notes are on the crystal's structure and ground state.", "Without spin–orbit coupling, a narrow gap in r²SCAN+rVV10 of a compound of Sb, Te, Hg or Tl can be too wide as well as too narrow.", "With spin–orbit coupling a gap in r²SCAN+rVV10 is usually too narrow, so it needn't be nearer the real one than the gap without."], "caution": "The crystal's structure or ground state is in some doubt; see the notes after the results.", "structure": {"cell": {"a": 17.36, "b": 7.34, "c": 6.999}, "sites": [["Ba", "2a", 0, 0.1164, 0], ["In", "4b", 0.1216, 0.6575, 0.3063], ["In", "4b", 0.25, 0.8256, 0.8152], ["Te", "2a", 0, 0.8678, 0.447], ["Te", "4b", 0.1064, 0.6917, 0.9112], ["Te", "4b", 0.1067, 0.2989, 0.4261], ["Te", "4b", 0.2322, 0.1991, 0.9113]], "relaxed_in": "r²SCAN+rVV10", "starting_structure": "a calculated one from the Alexandria database"}, "values": {"sites": {"Ba": {"Vzz_1e21_V_per_m2": -4.1, "asymmetry": 0.0, "isotope": "137Ba", "quadrupole_coupling_size_MHz": 23.4, "highest_NQR_line_MHz": 11.7}, "In1": {"Vzz_1e21_V_per_m2": 5.61, "asymmetry": 0.54, "Vzz_axis": "towards a neighbouring Te", "isotope": "115In", "quadrupole_coupling_size_MHz": 105, "highest_NQR_line_MHz": 17.0}, "In2": {"Vzz_1e21_V_per_m2": -8.25, "asymmetry": 0.24, "Vzz_axis": "along a", "isotope": "115In", "quadrupole_coupling_size_MHz": 154, "highest_NQR_line_MHz": 25.5}, "Te1": {"Vzz_1e21_V_per_m2": -38.5, "asymmetry": 0.49}, "Te2": {"Vzz_1e21_V_per_m2": -37.7, "asymmetry": 0.46}, "Te3": {"Vzz_1e21_V_per_m2": -40.2, "asymmetry": 0.3}, "Te4": {"Vzz_1e21_V_per_m2": -14.4, "asymmetry": 0.14}}}, "ground_state": {"method": "r²SCAN+rVV10", "program": "dft", "energy_above_hull_meV_per_atom": 45, "magnetic_order": "none"}, "notes_on_the_results": {"notes": ["By Löwdin's projections, In1's p orbital along the axis of Vzz holds 0.56 electrons, and the two across it 0.60 each on average; In2's p orbital along the axis of Vzz holds 0.63 electrons, and the two across it 0.56 each on average. These counts move charge from anions to cations, so they compare only between sites with like neighbours, and to about 0.03 electron. In our tests an imbalance of under 0.2 electron followed the gradient poorly.", "The remaining notes are on the crystal's structure and ground state.", "The ground state's band edges weren't searched for again with spin–orbit coupling, so its gap with that may be too wide."]}, "run_times": {"this_property": ["r²SCAN+rVV10 single point with electric field gradients (24 atoms, 48 k-points): 38 s on 16 vCPUs (Intel Xeon).", "r²SCAN+rVV10 single point (24 atoms, 48 k-points): 54 s on 16 vCPUs (AMD EPYC).", "Together these used 25 vCPU-minutes."]}}